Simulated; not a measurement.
{"formula": "K2TiO3", "space_group": "Cmcm", "property": "band gap under pressure", "method": {"name": "r²SCAN, from cells of slightly less and more volume with the shape and atoms relaxed, at 0 K", "program": "dft", "known_error": "In our tests of r²SCAN on nine mostly stiff crystals without moments, the gap's dE/d ln V was on average 1.0 eV from the measured one and its dE/dP 7 meV per GPa, though a soft crystal's error per GPa can be many times that."}, "notes": ["The remaining notes are on the crystal's structure and ground state.", "In a wide-gap oxide of Ti, V, Nb, Ta, Mo or W, the gap in r²SCAN is typically 0 to 15% below the measured edge of absorption, by our tests."], "caution": "Some of these results are doubtful; see the notes after them.", "structure": {"cell": {"a": 10.029, "b": 6.955, "c": 5.446}, "sites": [["K", "8g", 0.1624, 0.1482, 0.25], ["Ti", "4c", 0, 0.5852, 0.25], ["O", "4c", 0, 0.8379, 0.25], ["O", "8e", 0.3737, 0, 0]], "relaxed_in": "r²SCAN", "starting_structure": "a calculated one from the Materials Project"}, "values": {"gap_slope_with_pressure_meV_per_GPa": -3.1, "gap_slope_with_log_volume_eV": 0.19, "least_direct_gap_slope_with_log_volume_eV": 0.19, "hydrostatic_bulk_modulus_GPa": 60.4}, "ground_state": {"method": "r²SCAN", "program": "dft", "energy_above_hull_meV_per_atom": 0, "band_gap_eV": 3.98, "magnetic_order": "none"}, "notes_on_the_results": {"notes": ["With 2% less and more volume (steps of 0.02 in ln V), and the shape and atoms relaxed, the pressure changes by +1.27 and −1.15 GPa, which is a bulk modulus of 60.4 GPa. Each 1% of volume changes a by 0.42%, b by 0.34% and c by 0.23%.", "The r²SCAN gap changes by −4 meV when squeezed and by +3 meV when stretched, so dE/d ln V is 0.19 eV and dE/dP is −3.1 meV per GPa.", "The gap stays direct, so the least direct gap has nearly the same slope.", "A slope of under 1 eV in the volume is within the method's error, so even its sign is unsure."]}, "run_times": {"this_property": ["r²SCAN relaxation in a fixed cell, 6 runs (12 atoms, 192 k-points): from 10 s (4 steps) to 20 s (5 steps) on 16 vCPUs (AMD EPYC), summing to 88 s.", "r²SCAN single point with band energies, 3 runs (12 atoms, 75 k-points, bands at 46 k-points): 17 to 18 s each on 4 vCPUs (AMD EPYC), summing to 53 s.", "Together these used 27 vCPU-minutes."]}}